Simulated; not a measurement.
{"formula": "Y6Rh2S", "space_group": "P2_1/c", "property": "plasma frequency and Fermi velocity", "method": {"name": "r²SCAN", "program": "The DFT code and BoltzTraP2 26.3.1", "known_error": "In our tests on 28 metals, its plasma frequencies missed the measured ones by 13% in the median and were mostly too high, most of all in the magnets Fe and FeSn, at 1.7 and 2.6 times the measured."}, "notes": ["BoltzTraP2 interpolated the bands from 2480 irreducible k-points. The sums over the Fermi surface are at 300 K, without spin–orbit coupling. The plasma frequency is Drude's, unscreened. All electrons are taken to have one mean free path λ, which isn't calculated. Correlations that make electrons heavier are left out.", "These are the figures of the magnetic order that is given, and can change much with that order."], "caution": "The crystal's structure or ground state is in some doubt; see the notes after the results.", "structure": {"cell": {"a": 6.57, "b": 7.139, "c": 11.687, "beta": 121.41}, "sites": [["Y", "4e", 0.1046, 0.0503, 0.2548], ["Y", "4e", 0.2559, 0.6691, 0.0756], ["Y", "4e", 0.4053, 0.1817, 0.0696], ["Rh", "4e", 0.314, 0.1108, 0.7688], ["S", "2a", 0, 0, 0]], "relaxed_in": "r²SCAN", "starting_structure": "a calculated one from the Alexandria database"}, "values": {"plasma_frequency_eV": 1.73, "rms_fermi_velocity_1e5_m_per_s": 1.76, "resistivity_times_mean_free_path_1e-16_ohm_m2": 31.8, "lowest_plasma_frequency_eV": 1.47, "highest_plasma_frequency_eV": 1.96, "resistivity_times_mean_free_path_along_best_axis_1e-16_ohm_m2": 25.6, "resistivity_times_mean_free_path_along_worst_axis_1e-16_ohm_m2": 39.7, "spin_polarisation_of_current_percent": -14}, "ground_state": {"method": "r²SCAN", "program": "dft", "energy_above_hull_meV_per_atom": 60, "magnetic_order": "ferromagnetic", "kind_of_order_is_decided_in_this_method": false}, "notes_on_the_results": {"notes": ["The plasma frequency is 1.96 eV along b, 1.72 at 5° from a and 1.47 at 5° from the normal to the ab plane, with a root mean square of 1.73.", "The resistivity times λ is 25.6 × 10⁻¹⁶ Ω m² along b, 33.3 along a and 39.7 normal to the ab plane, with a harmonic mean of 31.8.", "The mean plasma frequency is 1.13 eV for the majority spin and 1.30 eV for the minority spin, which add in squares. In these sums the two spins have 0.49 and 0.47 states per eV and atom, with root-mean-square velocities of 1.62 and 1.89 × 10⁵ m/s. With one relaxation time, the current's spin polarisation is 14%, in favour of the minority spin.", "The remaining notes are on the crystal's structure and ground state.", "The magnetic order is undecided, since the lowest states are too close to rank with confidence. DFT often gives a metal weak moments that the real one lacks, so this one's may not be real."]}, "run_times": {"this_property": ["r²SCAN single point with band energies, 14 runs (18 atoms, 200 k-points, spin-polarised): from 82 s (bands at 140 k-points) to 3.9 min (bands at 496 k-points) on 16 vCPUs, summing to 42 min.", "BoltzTraP2, band interpolation and Boltzmann transport, 5 runs (18 atoms, 21 bands): from 3 s (53 irreducible k-points) to 34 s (2,480 irreducible k-points) on 4 vCPUs (Intel Xeon), summing to 56 s.", "Together these used 11 vCPU-hours."]}}